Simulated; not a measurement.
{"formula": "Er6Zn23Ge", "space_group": "Fm-3m", "property": "orbital make-up of the electronic states", "method": {"name": "r²SCAN, with Löwdin's projections of the states", "program": "our DFT code", "known_error": "In our tests on 61 crystals, our DFT code and VASP agreed within 0.05 eV on a centre and 1 point on a share nine times in ten, but another choice of orbitals often changes a share by 10 to 60% of itself, and typically moves a centre by 0.1 eV, or by 0.3 for an early metal's d and 0.7 for a metal's p."}, "notes": ["Our DFT code projects the states on free atoms' orbitals, made orthogonal by Löwdin's method, and our own script averages over energy, so counts and shares are approximate.", "A shell's centre is the mean energy of the middle 80% of its filled states, over all its element's atoms, and its marks are the means around their 10% and 90% points. Its count includes its share of the bonds, so a formally empty shell has one too.", "In our tests against measurement (in arXiv:1505.05245 and arXiv:2007.11150), r²SCAN put the d states of Zn and Cd 1.6 to 3.2 eV too high.", "Energies are from the Fermi level, and states are counted down to −17 eV. A shell may have gaps between its marks, so its centre is a mean and needn't be a level. Weight in a distant band can pull a mark far out, and the centre too.", "Densities of states are of both spins, and are converged to about 5%, except beside narrow peaks and in dips. Those at the Fermi level are averaged over about 0.1 eV, so beside a steep edge they take in its tail.", "The d shell of Er is wide enough to take in part of the neighbours' states, so its weight in the filled states and at the Fermi level can be too high.", "The remaining notes are on the crystal's structure and ground state.", "Er is calculated as trivalent, with its 4f electrons held in the core, so their moment and levels are left out. Its PAW file is pslibrary's, regenerated with an added f projector that was set by agreement with VASP."], "caution": "Some of these results are doubtful; see the notes after them.", "structure": {"cell": {"a": 12.607}, "sites": [["Er", "24e", 0.2826, 0, 0], ["Zn", "4a", 0, 0, 0], ["Zn", "24d", 0, 0.25, 0.25], ["Zn", "32f", 0.1262, 0.1262, 0.1262], ["Zn", "32f", 0.3301, 0.3301, 0.3301], ["Ge", "4b", 0.5, 0.5, 0.5]], "relaxed_in": "r²SCAN", "starting_structure": "a calculated one from the Materials Project"}, "values": {"filled_shells": {"Er 5d": {"electrons_per_atom": 2.9, "centre_eV": -2.2, "lower_mark_eV": -6.7, "upper_mark_eV": -0.3}, "Zn 3d": {"electrons_per_atom": 10.0, "centre_eV": -7.61, "lower_mark_eV": -8.2, "upper_mark_eV": -7.1}, "Ge 4s": {"electrons_per_atom": 1.3, "centre_eV": -8.23, "lower_mark_eV": -8.8, "upper_mark_eV": -5.6}, "Ge 4p": {"electrons_per_atom": 3.2, "centre_eV": -1.92, "lower_mark_eV": -3.8, "upper_mark_eV": -0.7}}, "states_at_the_fermi_level_per_eV_per_atom": 0.35, "mean_states_per_eV_per_atom_in_ranges_from_the_fermi_level": {"−1.5 to 0 eV": 0.42, "−0.3 to 0 eV": 0.36, "0 to 0.3 eV": 0.29, "0 to 1.5 eV": 0.27}, "shares_at_the_fermi_level_percent": {"Er 5d": 46, "Ge 4p": 2, "Zn 3d": 2, "the rest": 49}, "states_at_the_fermi_level_per_eV_per_atom_of_its_element": {"Er 5d": 0.8, "Zn 3d": 0.009, "Ge 4s": 0.007, "Ge 4p": 0.24}}, "ground_state": {"method": "r²SCAN", "program": "our DFT code", "energy_above_hull_meV_per_atom": 3, "magnetic_order_without_4f_moments": "none"}, "notes_on_the_results": {"notes": ["Within 1.5 eV of the Fermi level the density of states, per eV and atom and averaged over about 0.1 eV, is highest (0.50) at −0.80 eV. It stays above half of that from −2.83 to +0.28 eV, which reaches beyond those 1.5 eV. Within 1.5 eV of the Fermi level it is lowest (0.20) at +0.80 eV.", "The rest of the states lies in shells that aren't named, such as most elements' outer s, or in no orbital, as between the atoms. At the Fermi level it is so large that the named shells are a poor description. Most metals' empty p shells aren't projected on, so their neighbours' counts and shares take in part of that weight."]}, "run_times": {"this_property": ["Our DFT code, r²SCAN single point with density of states (30 atoms, 5×5×5 k-mesh, 9×9×9 k-mesh for the density of states): 53 s on 16 vCPUs (AMD EPYC)."]}}